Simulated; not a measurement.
{"formula": "TiFe6Ga", "space_group": "Cmmm", "property": "optical response and colour of a metal", "method": {"name": "r²SCAN", "program": "dft", "known_error": "In our tests on 21 metals, its reflectance near 633 nm missed the measured one by 4 percentage points in the median, but by 19 to 28 in copper, TiN and AuAl₂, and in an earlier test by 38 in VN."}, "notes": ["The spectrum is that of independent particles, without local fields or spin–orbit coupling. The free electrons' damping isn't calculated, but taken as 0.1 eV. The transitions between bands are smeared by 0.1 eV, and their lifetimes, which would smooth peaks and dips, are left out.", "A reflectance is a flat surface's at normal incidence, and the colour is that of its mirror reflection in daylight. They and ε are means over polarisations. The film is free-standing and has that mean ε, and the sunlight is AM1.5G. The sphere is far smaller than the wavelength, and a value for a range is a mean over photon energy. The dip is the lowest clear local minimum from 390 to 750 nm, and its place is only rough.", "These are the figures of the magnetic order that is given, and can change much with that order. The plasma energy and colour can be far off if the moments are false.", "The lowest plasmon is taken as the first energy at which ε₁ rises through zero with an ε₂ under 2, or under 5 if that zero is sharp. The strongest peak of energy loss can lie far higher. Over 8 eV ε₁ often grazes zero, so the plasmon can be many eV wide, and another zero could have counted. Its energy hasn't been tested against measurement.", "The remaining notes are on the crystal's structure and ground state.", "r²SCAN puts the magnetic metals Cr, Fe and Co too low in energy beside many of their compounds, so one that has been made can seem unstable, most of all where that element is among its competing phases.", "r²SCAN can give a metal moments that are too large, or that the real one lacks, and can choose the wrong order."], "structure": {"cell": {"a": 5.908, "b": 8.187, "c": 4.1}, "sites": [["Ti", "2a", 0, 0, 0], ["Fe", "4e", 0.25, 0.25, 0], ["Fe", "4h", 0.2478, 0, 0.5], ["Fe", "4j", 0, 0.2543, 0.5], ["Ga", "2b", 0.5, 0, 0]], "relaxed_in": "r²SCAN", "starting_structure": "a calculated one from the Alexandria database"}, "values": {"unscreened_plasma_energy_of_free_electrons_eV": 3.91, "least_unscreened_plasma_energy_over_polarisations_eV": 3.58, "polarisation_of_plasmon_and_onset": "along c", "lowest_plasmon_eV": 16.26, "interband_onset_eV": null, "reflectance_percent": {"450 nm": 50, "550 nm": 52, "633 nm": 51, "650 nm": 51}, "permittivity_at_633_nm": {"ε1": 2.5, "ε2": 19}, "dip_in_reflectance": {"wavelength_nm": 470, "reflectance_percent": 50}, "interband_ε2": {"0.5 eV": 71, "0.75 eV": 66, "1 eV": 46, "1.25 eV": 29, "1.5 eV": 23, "2 eV": 19, "3 eV": 19, "5 eV": 7.2}, "colour_CIELAB": {"L*": 77, "a*": 0, "b*": 1, "C*": 1}, "sunlight_absorbed_by_an_opaque_piece_percent": 41, "daylight_through_a_10_nm_film_percent": 23, "width_of_hyperbolic_range_eV": 0.0, "absorption_of_a_small_sphere_in_water_um2_per_um3": {"400 to 700 nm": 13, "700 to 1350 nm": 5.3}, "mean_interband_ε2_from_800_to_2500_nm": 45}, "ground_state": {"method": "r²SCAN", "program": "dft", "energy_above_hull_meV_per_atom": 33, "magnetic_order": "ferrimagnetic"}, "notes_on_the_results": {"notes": ["The free electrons' plasma energy is 3.91 eV (3.6 along a, 3.8 along b and 4.3 along c). The plasmon is given for light polarised along c, where the crystal conducts best. That polarisation's ε₁ first rises through zero at 1.91 eV, but with an ε₂ of 17 that is too damped to count as a plasmon. The lowest zero that is sharp, or has little loss, is the plasmon at 16.26 eV.", "Up to 8 eV, the mean ε₂ of the transitions between bands has a local peak of 5.6 at 7.2 eV. For light polarised along c, the ε₂ of the transitions between bands is already over 1 at 0.3 eV, the lowest energy that is looked at, so no onset is given. A clear window, in which it stays under 1 just above the plasmon, is looked for only where the plasmon lies under 5 eV.", "At 633 nm, depending on the polarisation, it reflects 52% along a, 51% along b and 50% along c, a contrast of 2 points.", "The absorption of a small sphere of it in water has no strong, clear peak between 0.5 and 5 eV, but rises to 73 μm² per μm³ by 5 eV. The sphere's plasmon needs ε₁ near −3.5 and a small ε₂.", "From 2.82 eV to 3.19 eV, ε₁ is negative for one polarisation and positive for another, and that is the widest of several such stretches. But to count as hyperbolic it has to be larger in size than ε₂ in both, and no such range is 0.05 eV wide. Within that stretch it comes nearest at 2.92 eV, where ε is 2.4 + 19i along a, −0.35 + 18i along b and 3.2 + 19i along c."]}, "run_times": {"this_property": ["r²SCAN single point with independent-particle optics (8 atoms, 864 k-points, 432-point k-mesh for the optics, 137 bands, k·p interpolation between the k-points, spin-polarised): 47 s on 16 vCPUs (AMD EPYC)."]}}